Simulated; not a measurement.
{"formula": "Eu2Cu6P5", "space_group": "I4/mmm", "property": "orbital make-up of the electronic states", "method": {"name": "r²SCAN, with Löwdin's projections of the states", "program": "our DFT code", "known_error": "In our tests on 61 crystals, our DFT code and VASP agreed within 0.05 eV on a centre and 1 point on a share nine times in ten, but another choice of orbitals often changes a share by 10 to 60% of itself, and typically moves a centre by 0.1 eV, or by 0.3 for an early metal's d and 0.7 for a metal's p."}, "notes": ["Our DFT code projects the states on free atoms' orbitals, made orthogonal by Löwdin's method, and our own script averages over energy, so counts and shares are approximate.", "A shell's centre is the mean energy of the middle 80% of its filled states, over all its element's atoms, and its marks are the means around their 10% and 90% points. Its count includes its share of the bonds, so a formally empty shell has one too.", "Energies are from the Fermi level, and states are counted down to −12 eV, or −17 for Eu 5d and P 3p. A shell may have gaps between its marks, so its centre is a mean and needn't be a level. Weight in a distant band can pull a mark far out, and the centre too.", "Densities of states are of both spins, and are converged to about 5%, except beside narrow peaks and in dips. Those at the Fermi level are averaged over about 0.1 eV, so beside a steep edge they take in its tail.", "The rest of the states lies in shells that aren't named, such as most elements' outer s, or in no orbital, as between the atoms. Most metals' empty p shells aren't projected on, so their neighbours' counts and shares take in part of that weight.", "The d shell of Eu is wide enough to take in part of the neighbours' states, so its weight in the filled states and at the Fermi level can be too high.", "These states are calculated without spin–orbit coupling, which would split Eu 4f.", "The remaining notes are on the crystal's structure and ground state.", "r²SCAN puts Eu's filled 4f levels too high, which narrows the gap of a compound of divalent Eu or closes it, and its volume can be 5% too small. It also binds trivalent Eu too weakly, by about 0.6 eV for each Eu atom beyond its usual error, in our test against measurement.", "r²SCAN can choose the wrong magnetic order in a metal."], "caution": "The crystal's structure or ground state is in some doubt; see the notes after the results.", "structure": {"cell": {"a": 4.02, "c": 24.631}, "sites": [["Eu", "4e", 0, 0, 0.1487], ["Cu", "4d", 0, 0.5, 0.25], ["Cu", "8g", 0, 0.5, 0.0523], ["P", "2a", 0, 0, 0], ["P", "4e", 0, 0, 0.302], ["P", "4e", 0, 0, 0.3953]], "relaxed_in": "r²SCAN", "starting_structure": "a measured one from the Crystallography Open Database"}, "values": {"filled_shells": {"Eu 5d": {"electrons_per_atom": 2.0, "centre_eV": null, "lower_mark_eV": null, "upper_mark_eV": -0.9}, "Eu 4f": {"electrons_per_atom": 6.8, "centre_eV": -0.49, "lower_mark_eV": -0.7, "upper_mark_eV": -0.3}, "Cu 3d": {"electrons_per_atom": 9.7, "centre_eV": -3.66, "lower_mark_eV": -5.2, "upper_mark_eV": -2.3}, "P 3p": {"electrons_per_atom": 3.9, "centre_eV": -4.67, "lower_mark_eV": -7.3, "upper_mark_eV": -1.3}}, "states_at_the_fermi_level_per_eV_per_atom": 0.23, "mean_states_per_eV_per_atom_in_ranges_from_the_fermi_level": {"−1.5 to 0 eV": 0.97, "−0.3 to 0 eV": 0.39, "0 to 0.3 eV": 0.19, "0 to 1.5 eV": 0.27}, "shares_at_the_fermi_level_percent": {"P 3p": 33, "Eu 4f": 32, "Cu 3d": 16, "Eu 5d": 10, "the rest": 9}, "states_at_the_fermi_level_per_eV_per_atom_of_its_element": {"Eu 5d": 0.15, "Eu 4f": 0.47, "Cu 3d": 0.08, "P 3p": 0.2}}, "ground_state": {"method": "r²SCAN", "program": "our DFT code", "energy_above_hull_meV_per_atom": 0, "magnetic_order": "ferromagnetic", "kind_of_order_is_decided_in_this_method": false}, "notes_on_the_results": {"notes": ["Part of Eu 5d lies far down, among the s bands, which pull its lower mark down to −12.2 eV, and can pull its centre too, which comes out at −4.68 eV, so neither is given as a value.", "Within 1.5 eV of the Fermi level the density of states, per eV and atom and averaged over about 0.1 eV, is highest (3.59) at −0.50 eV. It stays above half of that from −0.62 to −0.33 eV. Within 1.5 eV of the Fermi level it is lowest (0.17) at +0.30 eV.", "The remaining notes are on the crystal's structure and ground state.", "The magnetic order is undecided, since the lowest states are too close to rank with confidence."]}, "run_times": {"this_property": ["Our DFT code, r²SCAN single point with density of states (13 atoms, 9×9×9 k-mesh, 17×17×17 k-mesh for the density of states, spin-polarised): 1.8 min on 16 vCPUs (AMD EPYC)."]}}